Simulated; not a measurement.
{"formula": "MgCu2", "space_group": "Fd-3m", "property": "relaxed structure and ground state", "method": {"name": "PBEsol", "program": "dft", "in_general": "The crystal is relaxed with density functional theory in a plane-wave PAW code, using PBEsol, a GGA functional, with spin. DFT starts from a learned potential's guess (PET-MAD or PET-OMat) where that lies near the starting structure, and from the starting structure too where the guess goes far. A few collinear magnetic orders are tried wherever a moment survives, and the relaxation keeps the starting symmetry unless such an order lowers it. All this is at 0 K, for perfectly ordered crystals, without zero-point energy, spin–orbit coupling, a Hubbard U or long-range dispersion forces."}, "values": {"volume_Å3_per_atom": 13.89, "density_g_per_cm3": 6.03, "formation_energy_eV_per_atom": -0.132, "band_gap_eV": 0.0, "magnetic_order": "none"}, "structure": {"origin_choice": 2, "cell": {"a": 6.934}, "sites": [["Mg", "8a", 0.125, 0.125, 0.125], ["Cu", "16d", 0.5, 0.5, 0.5]], "relaxed_in": "PBEsol", "starting_structure": "a measured one from the Crystallography Open Database", "before_relaxation": {"space_group": "Fd-3m", "origin_choice": 2, "cell": {"a": 7.021}, "sites": [["Mg", "8a", 0.125, 0.125, 0.125], ["Cu", "16d", 0.5, 0.5, 0.5]]}}, "measured": ["Measured at an unlisted temperature: a = 7.021 Å (Zeitschrift für Metallkunde 43, 396, 1952; COD 1524810). The relaxed volume is 3.7% smaller."], "notes_on_the_results": {"notes": ["Relaxed MgCu₂: space group Fd-3m, 6 atoms in the primitive cell, 13.89 Å³ per atom, 6.03 g/cm³", "Neighbours: Mg has 12 Cu at 2.87 Å and 4 Mg at 3.00 Å. Cu has 6 Cu at 2.45 Å and 6 Mg at 2.87 Å [icosahedron].", "Formation energy: −0.132 eV per atom, from hcp Mg (space group P6_3/mmc) and fcc Cu (space group Fm-3m).", "Magnetism: no moments. No lower state came from starting with parallel spins.", "Band gap (PBEsol): none, so it is a metal. The density of states at the Fermi level, averaged over about 0.1 eV, is 0.41 per eV per atom."]}, "run_times": {"this_calculation": ["PBEsol single point, 5 runs (6 atoms): from 2 s (7×7×7 k-mesh, light settings) to 8 s (7×7×7 k-mesh, spin-polarised, light settings) on 4 vCPUs (AMD EPYC), summing to 24 s.", "PBEsol relaxation (6 atoms, 432 k-points, 4 steps): 9 s on 4 vCPUs (AMD EPYC).", "PBEsol single point with band energies (6 atoms, 8×8×8 k-mesh, bands at 108 k-points): 7 s on 4 vCPUs (AMD EPYC).", "Together these used 2.7 vCPU-minutes."]}}